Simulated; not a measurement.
{"property": "binding energies and charge levels of a defect pair", "host": "bulk 2H-MoS₂", "formula": "MoS2", "space_group": "P6_3/mmc", "defect": "Cl on a site of S next to Re on a site of Mo", "symbol": "Cl_S–Re_Mo", "method": "The defects' values and the gaps are calculated by DFT, and not measured. The main ones are the hybrid HSE06's, with r²SCAN's beside them where those were obtained. The program is the DFT code, a plane-wave PAW code, at 420 eV, with one mean-value k-point in each supercell. In every functional the cell is held at the measured lattice, and the host's sites and the distances between them are r²SCAN's. At each charge r²SCAN relaxed many starts in the small cell (sites, bonds made or broken, spins and random moves), and the best of those in the main cell. HSE06 then relaxed the best few at the charges that might be stable, with further starts where a carrier might settle on one atom. Charged cells have Kumagai and Oba's correction (Phys. Rev. B 89, 195205), by our own code, with the static permittivity. Band edges are the perfect crystal's in the same functional, a hybrid's from a coarse mesh plus r²SCAN's change to a fine one, and they aren't shifted to the measured gap. As a check of the size, r²SCAN's lowest structures were relaxed again in the large cell. There is no spin–orbit coupling, dispersion term or vibrational energy. Each run's spin is collinear and fixed. Open shells with no net spin were tried only on dangling bonds in a covalent crystal, or where some moments had turned over by themselves. Holes on separate anions were mostly tried only with parallel spins, so their net spin is undecided.", "known_error": "Against 60 measured levels of pairs, most of them in Si and none a deep one in an oxide, this method's HSE06 missed by 0.09 eV on average and by at most 0.42, so close levels or spins may be in the wrong order, and 14 of the 60 came out metastable or at or beyond a band's edge. Against 18 measured binding energies HSE06 missed by 0.21 eV on average and by at most 0.74, nearly always binding too strongly. Other functionals' values weren't checked against measurements. Levels in wide-gap oxides and nitrides are probably less sure, since they move with the share of exact exchange. The large cell moved about 95% of r²SCAN's levels and bindings by 0.09 eV or less, though it tends to move a layered host's further. Searching 61 defects again, with three times the random moves, found a lower state in HSE06 for 5 of them, by 0.2 to 0.5 eV, and at 7 of 183 stable charges.", "definitions": "The two parts are nearest neighbours of their kinds of site, and an interstitial lies beside its partner or on an atom beside it. A binding energy is the separate parts' energy less the pair's, so it's positive where they attract. At a fixed charge the parts share it in the cheapest way that their counted states allow, which may leave a hole (h⁺) or an electron (e⁻) to the crystal. At a given Fermi level each has its own stable charge, and electrons come and go at that level. A neutral defect is the lowest of its neutral state and its charged ones with their carriers given to the crystal, at the band's edge or self-trapped. Each charge has the lowest sites, shape and spin that were found for it, so a level may join states on unlike sites. Levels are thermodynamic. Stable charges, structures and unlabelled values are HSE06's. A level at or just beyond an edge is of a localised state, and may lie inside the real gap, above all where HSE06's is too narrow. Another functional's values are for the same charges, from its own valence band, and may lie outside its own gap. They're left out where no such state was obtained in it, or its lowest isn't counted. A state isn't counted if a carrier has over 30% of its weight spread on the far half of the atoms, so shallow, hydrogen-like levels are missing, and such a donor or acceptor shows as charged across the gap. Nor is one in which the host breaks down at an extreme charge, by joining its anions with more holes than the parts bring or by further atoms leaving their sites, though most that have a milder charge's shape do count, as do most pairs with v_O at +2. Such states weren't searched in full. A state's energy is its cell's less the perfect cell's, with its electrons exchanged at the valence band's top and no reservoir for its atoms. Its nearest atoms are in Å from its middle. An atom's moment is the spin in its share of the cell, which can be a neighbour's dangling bond's. A small v is a vacancy.", "notes_with_values_in_HSE06_unless_they_name_another_method": ["Some of these results are doubtful; see the notes after them."], "band_gap_eV": {"HSE06": 1.44, "r2SCAN": 1.0}, "binding_energies": {"at_fixed_charge": [{"reaction": "Cl_S(+1) + Re_Mo(+1) → Cl_S–Re_Mo(+2)", "binding_eV": {"HSE06": -0.72, "r2SCAN": -0.68, "r2SCAN_in_the_large_cell": -0.66}}, {"reaction": "Cl_S(0) + Re_Mo(+1) → Cl_S–Re_Mo(+1)", "binding_eV": {"HSE06": 0.07, "r2SCAN": 0.08, "r2SCAN_in_the_large_cell": 0.08}}, {"reaction": "Cl_S(0) + Re_Mo(0) → Cl_S–Re_Mo(0)", "binding_eV": {"HSE06": 0.49, "r2SCAN": 0.5, "r2SCAN_in_the_large_cell": 0.49}}], "by_fermi_level_in_HSE06": [{"fermi_level": "the valence band's top", "reaction": "Cl_S(+1) + Re_Mo(+1) → Cl_S–Re_Mo(+2)", "binding_eV": {"HSE06": -0.72}}, {"fermi_level": "mid-gap", "reaction": "Cl_S(+1) + Re_Mo(+1) + 2 e⁻ → Cl_S–Re_Mo(0)", "binding_eV": {"HSE06": 0.03}}, {"fermi_level": "the conduction band's bottom", "reaction": "Cl_S(0) + Re_Mo(0) → Cl_S–Re_Mo(0)", "binding_eV": {"HSE06": 0.49}}], "between_neutral_defects_in_HSE06": {"binding_eV": {"HSE06": 0.49}, "with_their_carriers_in_the_crystal": []}, "further_apart_in_r2SCAN": {"charge": 2, "about": "Some pairings beyond nearest neighbours, on the nearest pair's kinds of site, each relaxed once at its spin, with no search. A negative energy means that it's bound more strongly.", "pairings": [{"sites_apart_Å": 3.98, "energy_above_the_nearest_pair_eV": {"r2SCAN": -0.33}}, {"sites_apart_Å": 4.61, "energy_above_the_nearest_pair_eV": {"r2SCAN": -0.6}}, {"sites_apart_Å": 5.08, "energy_above_the_nearest_pair_eV": {"r2SCAN": -0.35}}, {"sites_apart_Å": 5.08, "energy_above_the_nearest_pair_eV": {"r2SCAN": -0.34}}, {"sites_apart_Å": 5.08, "energy_above_the_nearest_pair_eV": {"r2SCAN": -0.32}}]}}, "stable_charges_in_HSE06": [2, 1, 0], "charge_transition_levels": [{"transition": "(+2/+1)", "above_valence_band_eV": {"HSE06": 0.1, "r2SCAN": -0.08, "r2SCAN_in_the_large_cell": -0.04}, "below_conduction_band_in_HSE06_eV": 1.34}, {"transition": "(+1/0)", "above_valence_band_eV": {"HSE06": 0.59, "r2SCAN": 0.39, "r2SCAN_in_the_large_cell": 0.41}, "below_conduction_band_in_HSE06_eV": 0.85}], "levels_at_or_just_beyond_an_edge_in_HSE06": [{"transition": "(0/-1)", "above_valence_band_eV": {"HSE06": 1.46}, "below_conduction_band_in_HSE06_eV": -0.02}], "parts_alone": {"Cl_S": {"stable_charges_in_HSE06": [1, 0], "charge_transition_levels": [{"transition": "(+1/0)", "above_valence_band_eV": {"HSE06": 0.89, "r2SCAN": 0.69, "r2SCAN_in_the_large_cell": 0.71}, "below_conduction_band_in_HSE06_eV": 0.55}]}, "Re_Mo": {"stable_charges_in_HSE06": [1, 0], "charge_transition_levels": [{"transition": "(+1/0)", "above_valence_band_eV": {"HSE06": 1.01, "r2SCAN": 0.81, "r2SCAN_in_the_large_cell": 0.82}, "below_conduction_band_in_HSE06_eV": 0.43}], "levels_at_or_just_beyond_an_edge_in_HSE06": [{"transition": "(0/-1)", "above_valence_band_eV": {"HSE06": 1.45, "r2SCAN": 1.12, "r2SCAN_in_the_large_cell": 1.13}, "below_conduction_band_in_HSE06_eV": -0.01}]}}, "states": [{"method": "HSE06", "charge": 2, "stable_for_fermi_levels_eV": [0.0, 0.1], "net_spin_μB": 0, "structure": "One Cl lies on a 3-fold site of S, with 1 Re at 2.42 Å, 2 Mo at 2.45 Å and 3 S at 3.09 to 3.16 Å. One Re lies on a 6-fold site of Mo, with 5 S at 2.36 to 2.37 Å and 1 Cl at 2.42 Å. Those two atoms are 2.42 Å apart.", "energy_eV": {"HSE06": -6086.698}, "of_which_Kumagai_Oba_correction_eV": 0.574, "nearest_atoms": ["Cl 0.00 0.91 0.80", "Re 0.00 -0.91 -0.80", "S 1.55 -1.80 -2.34", "S -1.55 -1.80 -2.34", "S 1.58 -1.82 0.72", "S -1.58 -1.82 0.72", "S 0.00 0.93 -2.29", "Mo 1.61 1.87 -0.80", "Mo -1.61 1.87 -0.80", "Mo -3.15 -0.88 -0.82", "Mo 3.15 -0.88 -0.82", "Mo 1.58 -3.64 -0.81", "Mo -1.58 -3.64 -0.81", "S -3.19 0.95 0.73", "S 3.19 0.95 0.73", "S 1.59 3.70 0.73", "S -1.59 3.70 0.73"]}, {"method": "HSE06", "charge": 1, "stable_for_fermi_levels_eV": [0.1, 0.59], "net_spin_μB": 1, "structure": "One Cl lies on a 3-fold site of S, with 2 Mo at 2.46 Å, 1 Re at 2.80 Å and 2 S at 3.07 Å. One Re lies on a 6-fold site of Mo, with 5 S at 2.33 to 2.37 Å and 1 Cl at 2.80 Å. Those two atoms are 2.80 Å apart. Its largest moments, in μB, are 0.69 on Re and 0.12 on Cl.", "energy_eV": {"HSE06": -6086.6}, "of_which_Kumagai_Oba_correction_eV": 0.149, "nearest_atoms": ["Cl 0.90 -0.52 -0.93", "Re -0.90 0.52 0.93", "S 0.74 -0.43 2.29", "S -2.44 -0.44 2.40", "S -0.83 2.33 2.40", "S -2.38 -0.41 -0.67", "S -0.84 2.27 -0.67", "Mo 0.76 -2.28 0.78", "Mo 2.36 0.48 0.78", "S 2.36 -3.21 -0.72", "S 3.96 -0.44 -0.72", "Mo -4.00 0.48 0.85", "Mo -2.41 3.23 0.85", "Mo -2.40 -2.26 0.83", "Mo 0.76 3.21 0.82", "S 2.35 2.33 -0.73", "S -0.84 -3.20 -0.73"]}, {"method": "HSE06", "charge": 0, "stable_for_fermi_levels_eV": [0.59, 1.44], "net_spin_μB": 0, "structure": "One Cl lies 0.47 Å from a 3-fold site of S, with 2 Mo at 2.47 Å, 2 S at 2.96 Å and 1 Re at 3.12 Å. One Re lies on a 6-fold site of Mo, with 5 S at 2.30 to 2.37 Å. Those two atoms are 3.12 Å apart.", "energy_eV": {"HSE06": -6086.012}, "of_which_Kumagai_Oba_correction_eV": 0, "nearest_atoms": ["Cl 0.00 1.15 1.05", "Re 0.00 -1.15 -1.05", "S 0.00 0.79 -2.29", "S -1.66 -1.96 -2.45", "S 1.66 -1.96 -2.45", "S -1.51 -1.89 0.62", "S 1.51 -1.89 0.62", "Mo 1.57 1.74 -0.75", "Mo -1.57 1.74 -0.75", "S -1.60 3.61 0.72", "S 1.61 3.61 0.72", "Mo -1.60 -3.77 -0.88", "Mo 1.60 -3.77 -0.88", "Mo -3.17 -1.02 -0.84", "Mo 3.17 -1.01 -0.84", "S 3.18 0.80 0.73", "S -3.18 0.79 0.73", "S -1.59 1.73 3.82", "S 1.59 1.73 3.82"]}, {"method": "HSE06", "charge": -1, "stable_for_fermi_levels_eV": null, "net_spin_μB": 1, "structure": "One Cl lies 0.49 Å from a 3-fold site of S, with 2 Mo at 2.52 to 2.58 Å, 5 S at 2.94 to 3.23 Å and 1 Re at 3.14 Å. One Re lies on a 6-fold site of Mo, with 5 S at 2.31 to 2.37 Å. Those two atoms are 3.14 Å apart. Its largest moments, in μB, are 0.60 on Mo and 0.41 on Mo.", "energy_eV": {"HSE06": -6084.552}, "of_which_Kumagai_Oba_correction_eV": 0.122}, {"method": "HSE06", "charge": -2, "stable_for_fermi_levels_eV": null, "net_spin_μB": 0, "structure": "One Cl lies 0.59 Å from a 3-fold site of S, with 2 Mo at 2.49 to 2.50 Å, 6 S at 3.00 to 3.19 Å and 1 Re at 3.21 Å. One Re lies on a 6-fold site of Mo, with 5 S at 2.31 to 2.38 Å. Those two atoms are 3.21 Å apart.", "energy_eV": {"HSE06": -6082.724}, "of_which_Kumagai_Oba_correction_eV": 0.456}], "search": {"charges_tried": [-4, -3, -2, -1, 0, 1, 2, 3, 4], "r2SCAN_relaxations_in_the_small_cell": 355, "r2SCAN_relaxations_in_the_main_cell": 28, "HSE06_relaxations": 6}, "host_crystal": {"lattice": "measured (Physical Review B 65, 0921051, 2002), with the atoms relaxed in r²SCAN", "primitive_cell_Å": ["3.1690 0.0000 0.0000", "-1.5845 2.7444 0.0000", "0.0000 0.0000 12.3240"], "atoms_Å": ["Mo 0.0000 1.8296 3.0810", "Mo 1.5845 0.9148 9.2430", "S 0.0000 1.8296 7.6898", "S 1.5845 0.9148 4.6342", "S 1.5845 0.9148 1.5278", "S 0.0000 1.8296 10.7962"], "static_permittivity_in_r2SCAN_xx_yy_zz": [14.9, 14.9, 6.0], "supercells": {"small": {"atoms": 72, "nearest_image_Å": 11}, "main": {"atoms": 120, "nearest_image_Å": 12.7, "matrix": [[4, 0, 0], [0, -1, -1], [3, 5, 0]], "k_point": [0.23, 0.27, 0.25]}, "large": {"atoms": 240, "nearest_image_Å": 17.6}}}, "notes_on_the_results": {"notes_with_values_in_HSE06_unless_they_name_another_method": ["HSE06's donor level of Re_Mo is probably too deep, since a review's effective-mass estimate (Krasheninnikov and others, Beilstein J. Nanotechnol. 17, 454) is 0.1 to 0.2 eV for the ionisation of such dopants in bulk crystals like MoS₂."]}, "run_times": ["search of many r²SCAN relaxations, four at a time, in the small cell, 13 runs (72 atoms): 860 to 2,300 s each on 16 vCPUs (AMD EPYC).", "r²SCAN relaxation, in the main cell, 35 runs: 48 to 457 s each on 8 vCPUs (AMD EPYC, Intel Xeon).", "HSE06 band edges, in the primitive cell (6 atoms): 14 s on 32 vCPUs (AMD EPYC).", "r²SCAN band edges, in the primitive cell, 2 runs (6 atoms): 10 s each on 32 vCPUs (AMD EPYC).", "HSE06 relaxation, in the main cell, 7 runs: 6 to 19 s each on one H100.", "r²SCAN relaxation, in the large cell: 50 s on 32 vCPUs (AMD EPYC).", "r²SCAN relaxation, in the large cell, 4 runs: 6 to 10 s each on one H100."]}